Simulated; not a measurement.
{"formula": "Sn2P2O7", "space_group": "P2_1/c", "property": "band gap", "method": {"name": "HSE06, without phonons or spin–orbit coupling, but for the values that name the coupling", "program": "dft"}, "notes": ["HSE06's band edges were sought on its k-mesh, at points where the ground state's bands lie at or near their edges, and where its own levels pointed to a narrower gap. So a place that symmetry doesn't fix is usually taken from those bands, and is only rough.", "The change that spin–orbit coupling makes to the gap is from HSE06 made self-consistent with it.", "Coordinates of k are in the reciprocal axes of the conventional cell."], "caution": "The crystal's structure or ground state is in some doubt; see the notes after the results.", "structure": {"cell": {"a": 5.227, "b": 9.661, "c": 7.443, "beta": 115.21}, "sites": [["Sn", "4e", 0.3535, 0.1178, 0.6408], ["P", "4e", 0.116, 0.6079, 0.3917], ["O", "2a", 0, 0, 0], ["O", "4e", 0.0846, 0.2302, 0.171], ["O", "4e", 0.1033, 0.5367, 0.2047], ["O", "4e", 0.4147, 0.6454, 0.5359]], "relaxed_in": "r²SCAN", "starting_structure": "a calculated one from the Materials Project"}, "values": {"band_gap_eV": 4.47, "gap_type": "indirect", "valence_top_at": "near k = (0.17, 0, −0.49)", "conduction_bottom_at": "zone-boundary point k = (0, 0, 0.5)", "least_direct_gap_eV": 4.55, "least_direct_gap_at": "near k = (0.07, 0, −0.54)", "band_gap_with_spin_orbit_eV": 4.45, "least_direct_gap_with_spin_orbit_eV": 4.52}, "ground_state": {"method": "r²SCAN", "program": "dft", "energy_above_hull_meV_per_atom": 16, "band_gap_eV": 3.81, "band_gap_with_spin_orbit_eV": 3.79, "magnetic_order": "none"}, "notes_on_the_results": {"notes": ["At their nearest, the two edges' k-points lie 0.23 Å⁻¹ apart.", "The remaining notes are on the crystal's structure and ground state.", "The crystal lies 16 meV per atom above another structure of this formula, a measured one (COD 4000542) in space group P-1."], "on_the_method": {"known_error": "In our tests on crystals other than halides to which it gave 4 to 6 eV, HSE06 missed 14 measured band gaps by 0.4 eV on average, nearly always too narrow, and 28 edges of absorption by as much, either way."}}, "run_times": {"this_property": ["HSE06 single point with band energies, 2 runs (22 atoms): 16 s (12 k-points, bands at 2 k-points) and 26 s (18 k-points, bands at 5 k-points) on 16 vCPUs (AMD EPYC).", "HSE06+SOC single point with band energies (22 atoms, 12 k-points, bands at 2 k-points): 79 s on 32 vCPUs (AMD EPYC).", "Together these used 53 vCPU-minutes."]}}